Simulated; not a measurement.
{"formula": "Cu2CdGeS4", "space_group": "I-42m", "property": "band gap's change with temperature", "method": {"name": "the non-adiabatic theory of Allen, Heine and Cardona, with r²SCAN's electrons and harmonic phonons from displaced atoms in a supercell, and a learned potential's thermal expansion", "program": "VASP 6.6.1, with our DFT code for the Born charges, the electronic permittivity and the expansion's effect on the gap; UPET 0.3.1 for the learned potentials; phonopy 4.13.0 to test the phonons; and our own scripts for the force constants, the longest polar waves, Fröhlich's estimate and the expansion", "known_error": "In our tests on tetrahedral group IV, III–V and II–VI semiconductors, 12 slopes near 300 K were typically 12% off measurement, mostly too gentle, and 15 zero-point shifts 40% off (most against the values in Miglio et al., arXiv:2011.12765), mostly too large in size, but other crystals may err far more: in LiH the method missed nearly all of the gap's measured fall from 0 to 300 K."}, "notes": ["Each shift, and each change of the cell, is from the static crystal, whose atoms are at rest. A band edge's shift is positive upward in energy. The edges' wave vectors are the ground state's, and a real or warm crystal may order its valleys otherwise. Excitons, spin–orbit coupling and the phonons' anharmonicity are left out.", "The thermal expansion is by the quasi-harmonic approximation to first order, in the learned potential PET-OMAD, on a structure that the potential relaxed and DFT didn't. Its strains are put on the cell that is given, and DFT gives their effect on the gap.", "Such potentials' expansions are typically 10 to 20% off measurement, and sometimes far more, and they often err on which axis expands more.", "The phonons were calculated in one supercell, of 64 atoms and with one wave vector for its electrons, and interpolated to a mesh of 16×16×16, with a correction for longer polar waves.", "The interpolation has the atoms' dipoles but not their quadrupoles, which overstates the piezoelectric coupling to sound, and can steepen the gap's fall by a few hundredths of a meV/K.", "The real gap of some compounds of Cu widens with warming. If this is such a crystal, even the slope's sign may be wrong. After our tests, and with our DFT code, this method gave PbTe +0.03 meV/K in all and −0.08 at a fixed lattice, against a measured +0.3 to +0.5 (quoted in arXiv:1809.02643).", "Fröhlich's binding, αħω, is what the field of the polar phonons alone would give a carrier at its band edge, and is only for comparison. Its mass is the square of the mean of √m over directions and over the edge's bands, a polar phonon's energy from the edge.", "The gap at 300 K is the ground state's gap plus the shift, so it has that gap's error.", "The remaining notes are on the crystal's structure and ground state.", "r²SCAN puts Cu's and Ag's filled d levels too high, so such a compound's gap is typically 0.6 to 1.1 eV too narrow, and can close."], "structure": {"cell": {"a": 5.495, "c": 10.474}, "sites": [["Cu", "4d", 0, 0.5, 0.25], ["Cd", "2a", 0, 0, 0], ["Ge", "2b", 0, 0, 0.5], ["S", "8i", 0.2267, 0.2267, 0.3663]], "relaxed_in": "r²SCAN", "starting_structure": "a calculated one from the Alexandria database"}, "values": {"slope_at_300_K_meV_per_K": -0.24, "zero_point_shift_meV": -80, "shift_at_300_K_meV": -116, "change_from_0_to_300_K_meV": -36, "band_gap_at_300_K_in_r²SCAN_eV": 0.65, "by_vibrations_at_a_fixed_lattice": {"slope_at_300_K_meV_per_K": -0.14, "zero_point_shift_meV": -53, "shift_at_300_K_meV": -76}, "by_thermal_expansion": {"slope_at_300_K_meV_per_K": -0.09, "zero_point_shift_meV": -27, "shift_at_300_K_meV": -40}, "valence_edge_at_a_fixed_lattice": {"at": "Γ", "slope_at_300_K_meV_per_K": 0.0, "zero_point_shift_meV": 18, "shift_at_300_K_meV": 14}, "conduction_edge_at_a_fixed_lattice": {"at": "Γ", "slope_at_300_K_meV_per_K": -0.14, "zero_point_shift_meV": -35, "shift_at_300_K_meV": -62}, "frohlich_coupling": {"hole": 0.61, "electron": 0.25}, "frohlich_binding_meV": {"hole": 19, "electron": 8}, "frohlich_mass_m_e": {"hole": 0.86, "electron": 0.14}, "mean_electronic_permittivity": 8.1, "mean_static_permittivity": 10.9, "mean_polar_phonon_meV": 31, "mean_phonon_meV": 25, "rms_displacement_along_one_axis_pm": {"S": {"0 K": 5.0, "300 K": 9.7}, "Cu": {"0 K": 5.4, "300 K": 12.8}, "Ge": {"0 K": 4.1, "300 K": 8.7}, "Cd": {"0 K": 4.6, "300 K": 12.1}}, "volume_change_in_a_learned_potential_percent": {"0 K": 0.6, "300 K": 0.88}, "axes_change_at_300_K_in_a_learned_potential_percent": {"a": 0.46, "c": -0.04}}, "measured": ["Measured on Cu2CdGeS4 (orthorhombic, Pmn21): band gap 2.05 eV."], "ground_state": {"method": "r²SCAN", "program": "our DFT code", "energy_above_hull_meV_per_atom": 0, "band_gap_eV": 0.76, "magnetic_order": "none"}, "notes_on_the_results": {"notes": ["A second learned potential, PET-MAD, gives its own expansion, likewise of a structure that it relaxed, which moves the gap by −28 meV at 0 K and −49 meV at 300 K, with a slope of −0.126 meV/K.", "Halving that mesh moves the shifts at 0 and 300 K by 7 and 2 meV, and the slope by 0.02 meV/K.", "In VASP's runs for the vibrations, the gap between the wave vectors of the ground state's edges is 0.77 eV before any shift."]}, "run_times": {"this_property": ["Our DFT code, r²SCAN single point, 8 runs (8 atoms, 245 k-points): 10 to 13 s each on 4 vCPUs (AMD EPYC), summing to 93 s.", "Our DFT code, r²SCAN DFPT permittivity and Born charges with their ground state (8 atoms, 245 k-points, further k-points of its own for the field's response): 39 s on 16 vCPUs (AMD EPYC).", "The learned potential PET-OMAD, relaxation, and quasi-harmonic phonons in supercells (8-atom unit cell): 2.1 min on 4 vCPUs (AMD EPYC).", "Our DFT code, r²SCAN single point with band energies, 7 runs (8 atoms, 147 k-points, bands at 40 k-points): 10 to 15 s each on 4 vCPUs (AMD EPYC), summing to 86 s.", "The learned potential PET-MAD, relaxation, and quasi-harmonic phonons in supercells (8-atom unit cell): 2.6 min on 4 vCPUs (AMD EPYC)."]}}